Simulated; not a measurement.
{"formula": "Sr2PdPt2", "space_group": "Immm", "property": "relaxed structure and formation energy", "method": {"name": "r²SCAN", "program": "our DFT code", "known_error": "On alloys and other crystals with few anions or none in our tests, it missed measured formation enthalpies by 0.05 eV per atom and volumes by 1.5% on average. Its competing phases and elements may have used one too. Put on one zero, their energies agreed within 0.13 meV per atom in nine of ten, but about one magnetic run in fifty ended in another state."}, "notes": ["A learned potential took the relaxation's first steps, and DFT finished it. No distortion of lower symmetry was looked for, except any that an order of spins or orbitals brings, so the crystal may be unstable against one.", "The values with spin–orbit coupling rest on a further run, with no atom moved. All the others leave it out. In our tests on six compounds, our DFT code and VASP differed by 0.01 eV per atom on average in the coupling's effect on the formation energy.", "The hull is built from a list of measured and predicted phases of these elements, in the same method. Most of those were relaxed by a learned potential and then loosely by DFT, which in a few left the potential's cell as it was.", "In our tests the cohesive energies of 22 transition metals missed by 0.4 eV per atom on average, and a compound carries its elements' errors in proportion.", "The states at the Fermi level are averaged over about 0.1 eV.", "The formation energy is relative to fcc Sr (ferromagnetic in r²SCAN, unlike the real metal; the moments lower that metal by about 8 meV per Sr atom), fcc Pd (ferromagnetic in r²SCAN, unlike the real metal; the moments lower that metal by about 10 meV per Pd atom) and fcc Pt.", "Our list of phases has no other structure of this formula, so none was compared."], "values": {"formation_energy_eV_per_atom": -0.836, "energy_above_hull_meV_per_atom": 15, "cohesive_energy_eV_per_atom": 4.65, "band_gap_eV": 0.0, "states_at_fermi_level_per_eV_per_atom": 0.4, "unenhanced_sommerfeld_coefficient_mJ_per_K2_per_mol_of_atoms": 0.94, "density_g_per_cm3": 9.64, "volume_Å3_per_atom": 23.15, "magnetic_order": "none", "formation_energy_with_spin_orbit_eV_per_atom": -0.805, "band_gap_with_spin_orbit_eV": 0.0, "states_at_fermi_level_with_spin_orbit_per_eV_per_atom": 0.39, "dimensions_of_bonding": 3, "is_polar": false, "nearest_neighbours_Å": {"Pt–Pt": 2.69, "Pd–Pt": 2.71, "Sr–Pt": 3.1}, "neighbours": {"Sr": "6 Pt (2 at 3.10 and 4 at 3.21 Å), 4 Pd (2 at 3.27 and 2 at 3.61 Å) and 5 Sr (1 at 3.55 and 4 at 3.73 Å)", "Pd": "4 Pt at 2.71 Å and 8 Sr (4 at 3.27 and 4 at 3.61 Å) [icosahedron]", "Pt": "2 Pt at 2.69 and 2.80 Å, 2 Pd at 2.71 Å and 6 Sr (2 at 3.10 and 4 at 3.21 Å)"}, "lowest_mixture_of_other_formulas": [{"formula": "Sr2Pt3", "space_group": "Cmce", "share_of_atoms": 0.5, "formation_energy_eV_per_atom": -0.945, "structure_is_from": "OQMD"}, {"formula": "SrPd2", "space_group": "Fd-3m", "share_of_atoms": 0.3, "formation_energy_eV_per_atom": -0.661, "structure_is_from": "the Materials Project"}, {"formula": "SrPt", "space_group": "P6_3/mmc", "share_of_atoms": 0.2, "formation_energy_eV_per_atom": -0.902, "structure_is_by_analogy": true}], "energy_above_that_mixture_meV_per_atom": 15}, "structure": {"cell": {"a": 4.636, "b": 5.494, "c": 9.086}, "sites": [["Sr", "4i", 0, 0, 0.3047], ["Pd", "2b", 0, 0.5, 0.5], ["Pt", "4g", 0, 0.2552, 0]], "relaxed_in": "r²SCAN", "before_relaxation": {"source": "a calculated one from the Alexandria database", "space_group": "Immm", "cell": {"a": 4.679, "b": 5.542, "c": 9.118}, "sites": [["Sr", "4i", 0, 0, 0.3046], ["Pd", "2b", 0, 0.5, 0.5], ["Pt", "4g", 0, 0.2558, 0]]}}, "notes_on_the_results": {"notes": ["The relaxed crystal is itself among the listed phases, one from Alexandria.", "No lower state came from starting with parallel or opposed spins."]}, "run_times": {"relaxation_and_ground_state": ["The learned potential PET-MAD, first guess at the structure, which DFT may not use (5 atoms): 17 s on 4 vCPUs (AMD EPYC).", "Our DFT code, r²SCAN single point, 7 runs: from 8 s (5 atoms, 75 k-points, spin-polarised) to 22 s (10 atoms, 128 k-points, spin-polarised, light settings) on 4 vCPUs (AMD EPYC), summing to 90 s.", "Our DFT code, r²SCAN single point, 3 runs (10 atoms, 128 k-points, spin-polarised, light settings): 10 to 11 s each on 16 vCPUs (AMD EPYC), summing to 32 s.", "Our DFT code, r²SCAN relaxation (5 atoms, 320 k-points, 5 steps): 20 s on 4 vCPUs (AMD EPYC).", "Our DFT code, r²SCAN single point with band energies (5 atoms, 432 k-points, bands at 322 k-points): 27 s on 4 vCPUs (AMD EPYC).", "Our DFT code, r²SCAN single point with density of states (5 atoms, 245 k-points, 1,960-point k-mesh for the density of states): 23 s on 4 vCPUs (AMD EPYC).", "Our DFT code, r²SCAN+SOC single point with density of states (5 atoms, 245 k-points, 1,960-point k-mesh for the density of states): 26 s on 16 vCPUs (AMD EPYC).", "Together these used 27 vCPU-minutes."]}}